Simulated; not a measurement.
{"formula": "YAl3O6", "space_group": "C2/c", "property": "pair of antisites", "of": {"defect": "Al and Y on each other's sites", "charge": 0}, "method": {"name": "r²SCAN supercell, relaxed in a fixed cell", "program": "dft", "known_error": "It wasn't checked against measurement; in our tests larger cells changed it by up to 0.52 eV, and may change it by more where the two atoms aren't neighbours or leave their sites."}, "notes": ["Two nearby atoms of unlike elements, from among Al and Y, were exchanged in a supercell of 120 atoms that repeats every 10.0 Å, and all atoms were relaxed in the fixed cell.", "Only the neutral defect was calculated, though in a crystal with a gap a charged one may cost less.", "An element's sites are numbered in the order in which the structure lists them.", "The remaining notes are on the crystal's structure and ground state.", "The gap in r²SCAN is typically 20 to 30% too narrow, by our tests."], "caution": "The crystal's structure or ground state is in some doubt; see the notes after the results.", "values": {"energy_to_exchange_two_nearby_atoms_eV": 2.37}, "structure": {"cell": {"a": 9.83, "b": 8.524, "c": 5.253, "beta": 104.29}, "sites": [["Y", "4e", 0, 0.1819, 0.25], ["Al", "4e", 0, 0.5869, 0.25], ["Al", "8f", 0.2141, 0.1011, 0.7844], ["O", "8f", 0.1015, 0.4113, 0.1199], ["O", "8f", 0.1255, 0.2711, 0.6566], ["O", "8f", 0.1399, -0.0329, 0.5326]], "relaxed_in": "r²SCAN", "starting_structure": "a calculated one from the Alexandria database"}, "ground_state": {"method": "r²SCAN", "program": "dft", "energy_above_hull_meV_per_atom": 42, "magnetic_order": "none"}, "notes_on_the_results": {"notes": ["The cheapest pair is Al1–Y (3.28 Å), whose exchange takes 2.37 eV.", "The mean distance to the atoms that were nearest to each site goes from 1.95 to 2.24 Å with Y on Al1's site (6 O) and from 2.40 to 2.40 Å with Al on Y's site (8 O, which end at 1.84 to 3.45 Å). Those atoms are each site's nearest before the swap, and needn't be so afterwards. The distances that shorten by 0.4 Å or more, to under 3.6 Å, are 3 Al–O from 2.33 to 1.85 Å, 1 Al–O from 2.37 to 1.95 Å, 1 Al–Al from 3.28 to 2.82 Å, 1 Al–Al from 3.41 to 3.00 Å, 1 Al–O from 3.47 to 2.99 Å, 1 Al–O from 3.94 to 3.28 Å and 4 more, which may include new bonds. In all, 1 Al and 1 O move by 0.6 to 0.7 Å.", "The crystal's gap in r²SCAN is 5.25 eV, and the swap leaves no level deep in it, and no free electrons or holes.", "A learned potential (PET-OMat) gave DFT its first guesses, and found no other low minimum by pushing the atoms around this pair, leaving aside any in which it goes back. Also relaxed: Al1–Y (3.45 Å), 0.88 eV higher. Further pairs were relaxed only with that potential, which puts Al2–Y (3.14 Å), Al2–Y (3.41 Å) and Al2–Y (3.18 Å) higher, though it can misrank them.", "The remaining notes are on the crystal's structure and ground state.", "The crystal's relaxation moved far from the starting structure."]}, "run_times": {"this_property": ["The learned potential PET-OMat, relaxations of a supercell with an antisite pair (120 atoms, 5 defect positions): 2.0 min on 16 vCPUs (AMD EPYC).", "r²SCAN relaxation in a fixed cell, 3 runs (120 atoms, 8 k-points): from 39 s (5 steps) to 41 s (4 steps) on 16 vCPUs (AMD EPYC), summing to 2.0 min.", "r²SCAN single point, 5 runs (120 atoms): from 38 s (12 k-points) to 56 s (8 k-points, spin-polarised) on 16 vCPUs (AMD EPYC), summing to 4.2 min.", "r²SCAN single point, 2 runs (20 atoms): 12 s (48 k-points) and 25 s (72 k-points) on 4 vCPUs (AMD EPYC).", "Together these used 2.2 vCPU-hours.", "Its runs, timed or not, include those on the perfect crystal."]}}